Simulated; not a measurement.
{"formula": "Ba4PSe2Br", "space_group": "P2/m", "property": "orbital make-up of the electronic states", "method": {"name": "r²SCAN+rVV10, with Löwdin's projections of the states", "program": "our DFT code", "known_error": "In our tests on 61 crystals, our DFT code and VASP agreed within 0.05 eV on a centre and 1 point on a share nine times in ten, but another choice of orbitals often changes a share by 10 to 60% of itself, and typically moves a centre by 0.1 eV, or by 0.3 for an early metal's d and 0.7 for a metal's p."}, "notes": ["Our DFT code projects the states on free atoms' orbitals, made orthogonal by Löwdin's method, and our own script averages over energy, so counts and shares are approximate.", "A shell's centre is the mean energy of the middle 80% of its filled states, over all its element's atoms, and its marks are the means around their 10% and 90% points. Its count includes its share of the bonds, so a formally empty shell has one too.", "Energies are from the valence-band top, and states are counted down to −17 eV. A shell may have gaps between its marks, so its centre is a mean and needn't be a level. Weight in a distant band can pull a mark far out, and the centre too.", "The shares of the highest filled and the lowest empty state are means over any states that are degenerate with them. Those within 0.3 eV can differ, since a flatter band nearby can outweigh that state.", "The rest of the states lies in shells that aren't named, such as most elements' outer s, or in no orbital, as between the atoms. Most metals' empty p shells aren't projected on, so their neighbours' counts and shares take in part of that weight.", "The empty d shell of Ba is projected on for the shares, and not for the counts.", "The d shell of Ba is wide enough to take in part of the neighbours' states, so its weight in the filled states can be too high.", "These states are calculated without spin–orbit coupling, which would split Ba 5p, Br 4p and Se 4p."], "caution": "The crystal's structure or ground state is in some doubt; see the notes after the results.", "structure": {"cell": {"a": 8.063, "b": 4.685, "c": 8.098, "beta": 108.9}, "sites": [["Ba", "2m", 0.2561, 0, 0.7699], ["Ba", "2n", 0.2448, 0.5, 0.2362], ["P", "1a", 0, 0, 0], ["Se", "1e", 0.5, 0.5, 0], ["Se", "1g", 0.5, 0, 0.5], ["Br", "1f", 0, 0.5, 0.5]], "relaxed_in": "r²SCAN+rVV10", "starting_structure": "a calculated one from the Alexandria database"}, "values": {"filled_shells": {"Ba 5p": {"electrons_per_atom": 6.0, "centre_eV": -13.28, "lower_mark_eV": -13.9, "upper_mark_eV": -12.5}, "P 3p": {"electrons_per_atom": 5.0, "centre_eV": -0.53, "lower_mark_eV": -1.1, "upper_mark_eV": -0.3}, "Se 4p": {"electrons_per_atom": 5.5, "centre_eV": -2.31, "lower_mark_eV": -2.8, "upper_mark_eV": -1.8}, "Br 4p": {"electrons_per_atom": 5.8, "centre_eV": -4.98, "lower_mark_eV": -5.1, "upper_mark_eV": -4.9}}, "shares_within_0.3_eV_of_the_valence_band_top_percent": {"P 3p": 67, "Ba 5d": 22, "Se 4p": 7, "the rest": 4}, "shares_within_0.3_eV_of_the_conduction_band_bottom_percent": {"Ba 5d": 95, "P 3p": 1, "Se 4p": 1, "the rest": 3}, "shares_of_the_highest_filled_state_percent": {"P 3p": 70, "Se 4p": 14, "Ba 5d": 12, "the rest": 4}, "shares_of_the_lowest_empty_state_percent": {"Ba 5d": 98, "the rest": 2}}, "ground_state": {"method": "r²SCAN+rVV10", "program": "our DFT code", "energy_above_hull_meV_per_atom": 35, "magnetic_order": "none"}, "notes_on_the_results": {"notes": ["The highest energy at which Ba 5p holds most of the states is −12.76 eV, and the next band begins 0.70 eV above that.", "The remaining notes are on the crystal's structure and ground state.", "At its size, the gap in r²SCAN+rVV10 is typically 20 to 40% too narrow, by our tests, and can be under half the real one."]}, "run_times": {"this_property": ["Our DFT code, r²SCAN+rVV10 single point with density of states, 2 runs (8 atoms, 96 k-points, 768-point k-mesh for the density of states): 58 to 66 s each on 16 vCPUs (Intel Xeon).", "Of these, the runs added for the analysis of the shells (methods run: r²SCAN+rVV10) used 15 vCPU-minutes.", "Of these, the runs added for the analysis of the band edges (methods run: r²SCAN+rVV10) used 18 vCPU-minutes.", "A calculation may also rest on runs that weren't added for it."]}}